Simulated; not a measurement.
{"formula": "V4MoRh5", "space_group": "P4/mmm", "property": "Bader charges", "method": {"name": "r²SCAN, with Bader's analysis of the density", "program": "our DFT code", "known_error": "In our tests on over 100 crystals, our DFT code's and VASP's mean charges of an element differed by 0.01 e in the median, and by about 0.3 e at most, in perchlorates, where our DFT code's match a calculation with all the electrons."}, "notes": ["Sites are numbered by element in the order of the structure's list, and are given only where an element's atoms differ by 0.05 e or more.", "A Bader charge is not an oxidation state: in a salt it's usually smaller, and in an alloy it also counts how the atoms share the space.", "Our own script averages the atoms' charges, and gives any maximum of the density on a bond between two like atoms of a non-metal or metalloid to those atoms.", "Electrons between the atoms, as in an electride, count as an atom's unless the density has a maximum there."], "caution": "The crystal's structure or ground state is in some doubt; see the notes after the results.", "values": {"mean_charges_e": {"V": 1.06, "Mo": 0.67, "Rh": -0.98}, "charges_of_unlike_sites_e": {"Rh1": -1.06, "Rh2": -0.87, "Rh3": -1.05}, "mean_basin_volumes_Å3": {"V": 9.8, "Mo": 13.6, "Rh": 16.9}}, "structure": {"cell": {"a": 2.734, "c": 18.359}, "sites": [["V", "2g", 0, 0, 0.2043], ["V", "2g", 0, 0, 0.4015], ["Mo", "1a", 0, 0, 0], ["Rh", "1d", 0.5, 0.5, 0.5], ["Rh", "2h", 0.5, 0.5, 0.1064], ["Rh", "2h", 0.5, 0.5, 0.3034]], "relaxed_in": "r²SCAN", "starting_structure": "a calculated one from the Alexandria database"}, "ground_state": {"method": "r²SCAN", "program": "our DFT code", "energy_above_hull_meV_per_atom": 30, "magnetic_order": "antiferromagnetic"}, "notes_on_the_results": {"notes": ["The remaining notes are on the crystal's structure and ground state.", "Only some starts reach its moments, and DFT often gives such a metal moments that the real one lacks, so this one's may not be real.", "In its magnetic order, a distortion strains the crystal by up to 0.3% and shifts atoms by up to 0.02 Å, which is averaged out in the structure that is given."]}, "run_times": {"this_property": ["Our DFT code, r²SCAN single point with Bader charges (40 atoms, 160 k-points, spin-polarised): 4.4 min on 16 vCPUs (Intel Xeon)."]}}